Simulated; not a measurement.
{"formula": "Ag3Au12Sn", "space_group": "P4/mmm", "property": "optical response and colour of a metal", "method": {"name": "r²SCAN", "program": "dft", "known_error": "In our tests on 21 metals, its reflectance near 633 nm missed the measured one by 4 percentage points in the median, but by 19 to 28 in copper, TiN and AuAl₂, and in an earlier test by 38 in VN."}, "notes": ["The spectrum is that of independent particles, without local fields or spin–orbit coupling. The free electrons' damping isn't calculated, but taken as 0.1 eV. The transitions between bands are smeared by 0.1 eV, and their lifetimes, which would smooth peaks and dips, are left out.", "A reflectance is a flat surface's at normal incidence, and the colour is that of its mirror reflection in daylight. They and ε are means over polarisations. The film is free-standing and has that mean ε, and the sunlight is AM1.5G. The sphere is far smaller than the wavelength, and a value for a range is a mean over photon energy.", "r²SCAN puts the filled d bands of Au too high, so any transitions from them begin too low, in a true metal by some tenths of an eV.", "The lowest plasmon is taken as the first energy at which ε₁ rises through zero with an ε₂ under 2, or under 5 if that zero is sharp."], "structure": {"cell": {"a": 4.151, "c": 16.537}, "sites": [["Ag", "1a", 0, 0, 0], ["Ag", "2g", 0, 0, 0.2448], ["Au", "1c", 0.5, 0.5, 0], ["Au", "1d", 0.5, 0.5, 0.5], ["Au", "2h", 0.5, 0.5, 0.245], ["Au", "4i", 0, 0.5, 0.1223], ["Au", "4i", 0, 0.5, 0.3687], ["Sn", "1b", 0, 0, 0.5]], "relaxed_in": "r²SCAN", "starting_structure": "a calculated one from the Alexandria database"}, "values": {"unscreened_plasma_energy_of_free_electrons_eV": 6.71, "least_unscreened_plasma_energy_over_polarisations_eV": 6.44, "polarisation_of_plasmon_and_onset": "none, as they are those of the mean ε", "lowest_plasmon_eV": null, "interband_onset_eV": null, "reflectance_percent": {"450 nm": 52, "550 nm": 63, "633 nm": 82, "650 nm": 84}, "permittivity_at_633_nm": {"ε1": -13, "ε2": 5.6}, "interband_ε2": {"0.5 eV": 101, "0.75 eV": 41, "1 eV": 19, "1.25 eV": 12, "1.5 eV": 9.0, "2 eV": 5.1, "3 eV": 7.8, "5 eV": 4.7}, "plasmonic_quality_−ε1/ε2_at_633_nm": 2.3, "colour_CIELAB": {"L*": 85, "a*": 7, "b*": 12, "C*": 14}, "sunlight_absorbed_by_an_opaque_piece_percent": 21, "daylight_through_a_10_nm_film_percent": 44, "width_of_hyperbolic_range_eV": 0.0, "absorption_of_a_small_sphere_in_water_um2_per_um3": {"400 to 700 nm": 27, "700 to 1350 nm": 1.7}, "mean_interband_ε2_from_800_to_2500_nm": 29}, "ground_state": {"method": "r²SCAN", "program": "dft", "energy_above_hull_meV_per_atom": 28, "magnetic_order": "none"}, "notes_on_the_results": {"notes": ["The free electrons' plasma energy is 6.71 eV (6.8 across c and 6.4 along c). The mean ε₁ first rises through zero at 5.84 eV, but with an ε₂ of 4.2 that is too damped to count as a plasmon. With such a loss a zero counts only if its width is under a fifth of its energy, and this one's width is more than that energy. The mean ε has no plasmon up to 23 eV.", "Up to 8 eV, the mean ε₂ of the transitions between bands has a local peak of 8.1 at 2.8 eV. It is already over 1 at 0.3 eV, the lowest energy that is looked at, so no onset is given.", "The absorption of a small sphere of it in water has no strong, clear peak between 0.5 and 5 eV, but rises to 81 μm² per μm³ by 5 eV. The sphere's plasmon needs ε₁ near −3.5 and a small ε₂.", "From 5.55 eV to 5.92 eV, ε₁ is negative for one polarisation and positive for another. But to count as hyperbolic it has to be larger in size than ε₂ in both, and no such range is 0.05 eV wide. Within that stretch it comes nearest at 5.78 eV, where ε is −0.08 + 4.3i across c and 0.08 + 4.3i along c."]}, "run_times": {"this_property": ["r²SCAN single point with independent-particle optics (16 atoms, 256 k-points, 128-point k-mesh for the optics, 240 bands, k·p interpolation between the k-points): 3.3 min on 4 vCPUs (Intel Xeon)."]}}